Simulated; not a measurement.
{"formula": "ZnSc2(SeO3)4", "space_group": "Pc", "property": "relaxed structure and formation energy", "method": {"name": "r²SCAN", "program": "dft", "known_error": "On oxides and halides in our tests, it missed measured formation enthalpies by 0.07 eV per atom and volumes by 1% on average. Its competing phases and elements may have used any of our builds. Put on one zero, their energies agreed within 0.13 meV per atom in nine of ten, but about one magnetic run in fifty ended in another state."}, "notes": ["A learned potential took the relaxation's first steps, and DFT finished it. No distortion of lower symmetry was looked for, except any that an order of spins or orbitals brings, so the crystal may be unstable against one.", "The hull is built from a list of measured and predicted phases of these elements, in the same method. Most of those were relaxed by a learned potential and then loosely by DFT, which in a few left the potential's cell as it was.", "In our tests the cohesive energies of 22 transition metals missed by 0.4 eV per atom on average, and a compound carries its elements' errors in proportion.", "A label such as Sc1 counts that element's sites, in the structure's order.", "Our list of phases has no other structure of this formula, so none was compared.", "The gap in r²SCAN is typically 20 to 30% too narrow, by our tests."], "structure": {"cell": {"a": 8.426, "b": 8.253, "c": 8.334, "beta": 93.22}, "sites": [["Zn", "2a", 0.0007, 0.1003, 0.002], ["Sc", "2a", 0.1553, 0.2647, 0.4084], ["Sc", "2a", 0.6503, 0.2318, 0.9068], ["Se", "2a", 0.333, 0.0628, 0.1166], ["Se", "2a", 0.4802, 0.4457, 0.5841], ["Se", "2a", 0.7532, 0.177, 0.3171], ["Se", "2a", 0.9581, 0.3957, 0.7093], ["O", "2a", 0.0243, 0.4612, 0.3414], ["O", "2a", 0.128, 0.3111, 0.6525], ["O", "2a", 0.1736, 0.1847, 0.166], ["O", "2a", 0.2198, 0.0187, 0.4589], ["O", "2a", 0.3821, 0.3435, 0.4299], ["O", "2a", 0.444, 0.1978, 0.0252], ["O", "2a", 0.5802, 0.289, 0.6758], ["O", "2a", 0.629, 0.4671, 0.9847], ["O", "2a", 0.6419, 0.0136, 0.3429], ["O", "2a", 0.8028, 0.1578, 0.1191], ["O", "2a", 0.8955, 0.2502, 0.842], ["O", "2a", 0.9319, 0.1222, 0.4137]], "relaxed_in": "r²SCAN", "before_relaxation": {"source": "a guess, made by putting other elements into another crystal's structure, and relaxing or resizing it with learned potentials", "space_group": "Pc", "cell": {"a": 8.455, "b": 8.303, "c": 8.335, "beta": 93.02}, "sites": [["Zn", "2a", 0, 0.1041, 0], ["Sc", "2a", 0.1559, 0.2613, 0.4074], ["Sc", "2a", 0.6504, 0.2355, 0.9086], ["Se", "2a", 0.3319, 0.0628, 0.113], ["Se", "2a", 0.4771, 0.443, 0.5853], ["Se", "2a", 0.7536, 0.1727, 0.3185], ["Se", "2a", 0.9605, 0.3986, 0.7092], ["O", "2a", 0.0323, 0.4613, 0.3408], ["O", "2a", 0.1272, 0.3091, 0.6507], ["O", "2a", 0.1726, 0.1834, 0.1647], ["O", "2a", 0.22, 0.0149, 0.4532], ["O", "2a", 0.3826, 0.3379, 0.4312], ["O", "2a", 0.444, 0.1994, 0.0262], ["O", "2a", 0.58, 0.2898, 0.6776], ["O", "2a", 0.6251, 0.4693, 0.9849], ["O", "2a", 0.6457, 0.0077, 0.3422], ["O", "2a", 0.8023, 0.159, 0.1195], ["O", "2a", 0.8954, 0.2562, 0.8435], ["O", "2a", 0.9328, 0.1193, 0.4135]]}}, "values": {"formation_energy_eV_per_atom": -1.742, "energy_above_hull_meV_per_atom": 0, "cohesive_energy_eV_per_atom": 4.57, "band_gap_eV": 4.56, "gap_is_direct": false, "least_direct_gap_eV": 4.58, "density_g_per_cm3": 3.81, "volume_Å3_per_atom": 15.23, "magnetic_order": "none", "dimensions_of_bonding": 3, "is_polar": true, "nearest_neighbours_Å": {"Se–O": 1.66, "Zn–O": 1.99, "Sc–O": 2.02}, "neighbours": {"Zn": "5 O at 1.99 to 2.14 Å", "Sc1 and Sc2": "6 O at 2.02 to 2.22 Å [ScO₆ octahedron, uneven bonds, angles 73 to 106°]", "Se1, Se2, Se3 and Se4": "3 O at 1.66 to 1.75 Å [SeO₃ trigonal pyramid]", "O1, O2, O5, O6, O7, O8 and O9": "1 Se at 1.66 to 1.71 Å and 1 Sc at 2.02 to 2.10 Å (Se–O–Sc 119 to 154°)", "O3, O4, O10, O11 and O12": "1 Se at 1.72 to 1.75 Å, 1 Zn at 1.99 to 2.14 Å and 1 Sc at 2.14 to 2.22 Å"}, "shortest_distances_of_other_pairs_Å": {"Zn–Sc": 3.2}, "lowest_mixture_of_other_formulas": [{"formula": "Sc2(SeO3)3", "space_group": "P6_3/m", "share_of_atoms": 0.737, "formation_energy_eV_per_atom": -1.937, "structure_is_from": "the Materials Project"}, {"formula": "ZnSeO3", "space_group": "Pbca", "share_of_atoms": 0.263, "formation_energy_eV_per_atom": -1.193, "structure_is_from": "the Materials Project"}], "energy_above_that_mixture_meV_per_atom": 0}, "notes_on_the_results": {"notes": ["Through its 5 O, Zn shares edges with 2 Sc and 1 Se, and corners with 1 Sc and 3 Se. Through its 6 O, Sc1 shares an edge with 1 Zn, and corners with 1 Zn and 6 Se. Through its 6 O, Sc2 shares an edge with 1 Zn, and corners with 6 Se. Through its 3 O, each Se shares an edge with 0 to 1 Zn, and corners with 0 to 2 Zn and 3 Sc.", "The formation energy is relative to hcp Zn, hcp Sc (ferromagnetic in r²SCAN, unlike the real metal; the moments lower that metal by about 40 meV per Sc atom), trigonal Se and O₂ molecules.", "The relaxed crystal is itself among the listed phases, one built by analogy with a form of ZnFe₂Se₄O₁₂.", "No moments survive from a start with parallel spins.", "The band gap is indirect, from a point near k = (0.08, 0, −0.33) to a point near k = (0, 0.5, 0.33). The least direct gap lies at a point near k = (0.01, 0.39, 0.35). Here k is in the reciprocal axes of the conventional cell."]}, "run_times": {"relaxation_and_ground_state": ["The learned potential PET-MAD, first guess at the structure, which DFT may not use (38 atoms): 18 s on 4 vCPUs (AMD EPYC).", "r²SCAN single point, 2 runs (38 atoms): 21 s (3×3×3 k-mesh, spin-polarised) and 28 s (72 k-points) on 16 vCPUs (AMD EPYC).", "r²SCAN relaxation (38 atoms, 3×3×3 k-mesh, 6 steps): 27 s on 16 vCPUs (AMD EPYC).", "r²SCAN single point with band energies, 3 runs (38 atoms, 3×3×3 k-mesh): from 22 s (bands at 15 k-points) to 42 s (bands at 55 k-points) on 16 vCPUs (AMD EPYC), summing to 89 s.", "Together these used 45 vCPU-minutes."]}}